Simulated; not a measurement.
{"material": "amorphous HfTiO₄ on InAs", "family": "amorphous insulators on silicon, germanium and other cubic channels", "design": {"channel": "InAs", "host": "Ti", "guest": "Hf", "share": 0.5, "nitrogen": 0}, "what": "one cell of amorphous HfTiO₄", "formula": "Hf17Ti17O68", "method": "Quenched from the melt with the learned potential PET-MAD, which also gave the vibrations, and relaxed with its cell in r²SCAN (our DFT code). The gap with vibrations is from one snapshot, so its difference from the gap at rest is noisy. A gap is at Γ. It passes over one filled level for every 20 anions, and up to as many empty ones that are spread over fewer than ten atoms. The optical permittivity is from r²SCAN in VASP.", "check_against_measurements": {"summary": "This method failed its check, against internal photoemission from one group on 12 channels and photoemission from seven groups on silicon. Between channels, a change in the insulator's conduction edge over the channel's valence edge was 0.68 eV off (root mean square), where 0.5 was allowed and predicting no change gives 0.70. A change of insulator was 0.69 eV off for electrons, against 0.64, and 0.87 for holes, against 0.92. Without silica, both were about twice as far off as predicting no change. Against internal photoemission, the conduction edges of insulators other than silica lay 0.5 eV too low on silicon, on average, and 0.5 eV too high on germanium. Barriers for holes were 0.7 eV too high on average, and Al₂O₃'s and HfO₂'s on silicon 0.9 to 2.3 eV too high. Nine of the alloy channels weren't compared, SiGe among them. The channel's gap, which the barrier for electrons subtracts, is unchecked, as are the density, the permittivity and the bonds.", "properties": {}}, "caveats": ["By our own rule, a cell is partly crystallised if its cations' strongest Bragg peak is over half a perfect crystal's. Glassy ones have 0.15 to 0.4 of it, and some lie between.", "The hybrid's gaps of these glasses can miss those of real films by about 2 eV either way. Silica's is 9.9 eV against a measured 8.9 (Afanas'ev and Stesmans, 2000)."], "quench_ps": 14.1, "partly_crystallised": false, "density_g_cm3": 6.179, "optical_permittivity_zz": 4.331, "gap_ev": {"r2scan": 3.6, "hse06": 4.717, "dielectric_dependent_pbe0": 5.299, "dielectric_dependent_pbe0_with_vibrations": 5.129}, "cations": {"Hf": {"anions_around": 6.529, "median_bond_angstrom": 2.11}, "Ti": {"anions_around": 5.353, "median_bond_angstrom": 1.921}}, "largest_force_left_ev_angstrom": 0.048, "structure_from_learned_potential": {"lattice_angstrom": [[11.015, 0.0, 0.0], [0.0, 11.015, 0.0], [0.0, 0.0, 11.015]], "sites_fractional": [["O", 0.7298, 0.4242, 0.1016], ["O", 0.9467, 0.5134, 0.0144], ["O", 0.3238, 0.1962, 0.12], ["O", 0.1867, 0.5638, 0.4097], ["Ti", 0.1331, 0.5199, 0.2634], ["Ti", 0.3664, 0.68, 0.7596], ["O", 0.2612, 0.2134, 0.5517], ["Ti", 0.5536, 0.4693, 0.7136], ["O", 0.735, 0.5067, 0.7038], ["O", 0.829, 0.8205, 0.2145], ["Hf", 0.3441, 0.6366, 0.4593], ["O", 0.4076, 0.8091, 0.8568], ["Ti", 0.1573, 0.1266, 0.1366], ["O", 0.2088, 0.0406, 0.9841], ["O", 0.9988, 0.4288, 0.2443], ["Hf", 0.4399, 0.2847, 0.5241], ["Hf", 0.4039, 0.3831, 0.1176], ["Ti", 0.4504, 0.99, 0.6446], ["O", 0.2604, 0.4423, 0.2013], ["Hf", 0.1538, 0.8468, 0.5282], ["O", 0.2699, 0.7874, 0.3782], ["Ti", 0.7458, 0.0732, 0.2403], ["O", 0.1189, 0.0325, 0.5033], ["Hf", 0.4633, 0.0966, 0.2198], ["O", 0.5688, 0.7556, 0.1099], ["O", 0.1913, 0.4842, 0.6698], ["O", 0.0168, 0.1433, 0.7336], ["O", 0.2983, 0.7274, 0.6089], ["O", 0.426, 0.4743, 0.4505], ["O", 0.0654, 0.9685, 0.1643], ["O", 0.4218, 0.3571, 0.6914], ["O", 0.8516, 0.0332, 0.3534], ["O", 0.7611, 0.1365, 0.8309], ["Hf", 0.2759, 0.4005, 0.8103], ["O", 0.9562, 0.4948, 0.5279], ["O", 0.2959, 0.0006, 0.2651], ["O", 0.6119, 0.8995, 0.9057], ["O", 0.7896, 0.0184, 0.0701], ["O", 0.6739, 0.6038, 0.2484], ["O", 0.8142, 0.2225, 0.1887], ["Ti", 0.6464, 0.256, 0.9331], ["Ti", 0.5869, 0.5219, 0.389], ["Hf", 0.3633, 0.1471, 0.9306], ["Hf", 0.1989, 0.8384, 0.2195], ["O", 0.3365, 0.017, 0.7833], ["O", 0.556, 0.8681, 0.6145], ["O", 0.5084, 0.1291, 0.5902], ["Ti", 0.0391, 0.5373, 0.6598], ["O", 0.9645, 0.6325, 0.8137], ["Hf", 0.9227, 0.3503, 0.1023], ["Ti", 0.7407, 0.9929, 0.9074], ["O", 0.6221, 0.4004, 0.8607], ["O", 0.3178, 0.9672, 0.5509], ["O", 0.8332, 0.3161, 0.9249], ["O", 0.306, 0.8221, 0.0687], ["O", 0.5232, 0.6326, 0.6565], ["O", 0.875, 0.8972, 0.8897], ["O", 0.5098, 0.6885, 0.3831], ["Ti", 0.4838, 0.8531, 0.0082], ["Hf", 0.8199, 0.4987, 0.8687], ["O", 0.5396, 0.1542, 0.8688], ["O", 0.3936, 0.1904, 0.3643], ["O", 0.7225, 0.6276, 0.9535], ["Hf", 0.0909, 0.6175, 0.9718], ["O", 0.1253, 0.9108, 0.7326], ["O", 0.7382, 0.8159, 0.4431], ["O", 0.6979, 0.593, 0.4926], ["O", 0.958, 0.4084, 0.7567], ["Hf", 0.9502, 0.8056, 0.734], ["Ti", 0.658, 0.7371, 0.5903], ["O", 0.9395, 0.8979, 0.5702], ["O", 0.6248, 0.1715, 0.3064], ["O", 0.3886, 0.3284, 0.9445], ["O", 0.8227, 0.2618, 0.6156], ["O", 0.5267, 0.4045, 0.2595], ["O", 0.6003, 0.9612, 0.2444], ["Ti", 0.894, 0.2433, 0.7585], ["O", 0.4859, 0.5304, 0.0546], ["O", 0.0573, 0.707, 0.6157], ["Hf", 0.2267, 0.8779, 0.8961], ["O", 0.0527, 0.226, 0.068], ["Ti", 0.6363, 0.5784, 0.0821], ["O", 0.453, 0.0108, 0.0491], ["O", 0.5649, 0.2385, 0.0944], ["O", 0.2146, 0.6928, 0.8423], ["O", 0.1401, 0.1807, 0.2971], ["O", 0.4115, 0.5363, 0.8191], ["Ti", 0.2367, 0.1127, 0.4056], ["Hf", 0.791, 0.425, 0.5446], ["Ti", 0.895, 0.8847, 0.4152], ["Hf", 0.9268, 0.8893, 0.0791], ["O", 0.732, 0.4002, 0.3677], ["Hf", 0.6493, 0.7825, 0.2815], ["O", 0.1866, 0.4732, 0.9486], ["O", 0.236, 0.2225, 0.8071], ["O", 0.065, 0.8098, 0.9787], ["O", 0.1254, 0.6624, 0.162], ["O", 0.0485, 0.831, 0.3675], ["Hf", 0.1816, 0.0962, 0.6792], ["O", 0.5982, 0.3869, 0.5603], ["Ti", 0.6737, 0.3244, 0.2325], ["O", 0.7775, 0.7634, 0.6923]]}, "structure_after_r2scan": {"lattice_angstrom": [[10.838, -0.275, 0.088], [-0.275, 11.26, -0.007], [0.088, -0.007, 10.876]], "sites_fractional": [["O", 0.7242, 0.4281, 0.0976], ["O", 0.9433, 0.5131, 0.0174], ["O", 0.3233, 0.188, 0.1211], ["O", 0.1898, 0.5617, 0.4199], ["Ti", 0.1368, 0.5141, 0.273], ["Ti", 0.3566, 0.6722, 0.762], ["O", 0.2582, 0.2101, 0.5517], ["Ti", 0.5513, 0.4733, 0.7141], ["O", 0.7372, 0.5093, 0.7026], ["O", 0.8295, 0.8154, 0.2121], ["Hf", 0.35, 0.6392, 0.4713], ["O", 0.4077, 0.8068, 0.8519], ["Ti", 0.1523, 0.1211, 0.1357], ["O", 0.2034, 0.0349, 0.9829], ["O", 0.9988, 0.4227, 0.2448], ["Hf", 0.4395, 0.2853, 0.5211], ["Hf", 0.401, 0.3744, 0.1273], ["Ti", 0.4521, 0.9946, 0.6422], ["O", 0.2584, 0.4294, 0.2134], ["Hf", 0.1577, 0.8441, 0.5285], ["O", 0.2751, 0.781, 0.3784], ["Ti", 0.7482, 0.0774, 0.239], ["O", 0.1169, 0.0248, 0.5034], ["Hf", 0.4637, 0.0919, 0.2176], ["O", 0.5673, 0.7568, 0.1024], ["O", 0.2128, 0.5109, 0.6832], ["O", 0.0107, 0.1455, 0.7271], ["O", 0.2991, 0.7396, 0.6148], ["O", 0.4246, 0.4792, 0.4493], ["O", 0.0631, 0.9679, 0.17], ["O", 0.4182, 0.361, 0.6905], ["O", 0.8537, 0.0327, 0.3494], ["O", 0.7612, 0.1385, 0.8319], ["Hf", 0.2749, 0.3983, 0.8186], ["O", 0.9675, 0.4937, 0.5346], ["O", 0.2948, 0.9964, 0.2694], ["O", 0.6152, 0.9093, 0.8991], ["O", 0.796, 0.0179, 0.0699], ["O", 0.669, 0.6081, 0.2461], ["O", 0.8163, 0.2279, 0.1824], ["Ti", 0.6433, 0.2566, 0.9285], ["Ti", 0.5881, 0.5226, 0.389], ["Hf", 0.3607, 0.1472, 0.9286], ["Hf", 0.1977, 0.8337, 0.2233], ["O", 0.3341, 0.0155, 0.7832], ["O", 0.5534, 0.8742, 0.6074], ["O", 0.5074, 0.1361, 0.5867], ["Ti", 0.0491, 0.5431, 0.6669], ["O", 0.9601, 0.6313, 0.8133], ["Hf", 0.9344, 0.3459, 0.0952], ["Ti", 0.7527, 0.9951, 0.9034], ["O", 0.6203, 0.4006, 0.8603], ["O", 0.3187, 0.9707, 0.548], ["O", 0.8316, 0.3172, 0.9238], ["O", 0.3075, 0.8243, 0.0673], ["O", 0.5094, 0.6302, 0.6429], ["O", 0.8837, 0.8982, 0.8849], ["O", 0.5168, 0.6938, 0.3913], ["Ti", 0.4834, 0.8557, 0.0048], ["Hf", 0.8171, 0.498, 0.872], ["O", 0.5333, 0.1625, 0.8546], ["O", 0.3939, 0.1911, 0.3605], ["O", 0.7223, 0.6266, 0.9497], ["Hf", 0.0935, 0.6159, 0.9837], ["O", 0.119, 0.9087, 0.7346], ["O", 0.7379, 0.8181, 0.4377], ["O", 0.7023, 0.5948, 0.4909], ["O", 0.9724, 0.4101, 0.7643], ["Hf", 0.9404, 0.7976, 0.7312], ["Ti", 0.6466, 0.7421, 0.5798], ["O", 0.9372, 0.8899, 0.5678], ["O", 0.6267, 0.1709, 0.3046], ["O", 0.383, 0.3276, 0.949], ["O", 0.8194, 0.2745, 0.6182], ["O", 0.5276, 0.3934, 0.2668], ["O", 0.6011, 0.9615, 0.2413], ["Ti", 0.8957, 0.2501, 0.7569], ["O", 0.4771, 0.5259, 0.0659], ["O", 0.0562, 0.7069, 0.6147], ["Hf", 0.2269, 0.8772, 0.894], ["O", 0.0574, 0.2231, 0.0618], ["Ti", 0.6331, 0.5754, 0.0815], ["O", 0.4541, 0.0119, 0.0437], ["O", 0.5647, 0.2346, 0.0904], ["O", 0.2071, 0.695, 0.8475], ["O", 0.1374, 0.175, 0.2969], ["O", 0.4171, 0.5378, 0.826], ["Ti", 0.2343, 0.1106, 0.4047], ["Hf", 0.7931, 0.4328, 0.5414], ["Ti", 0.8979, 0.8873, 0.4104], ["Hf", 0.9276, 0.889, 0.0776], ["O", 0.739, 0.408, 0.3622], ["Hf", 0.6462, 0.7854, 0.2743], ["O", 0.184, 0.4734, 0.9562], ["O", 0.2352, 0.22, 0.8062], ["O", 0.0659, 0.8028, 0.9948], ["O", 0.1372, 0.6518, 0.1697], ["O", 0.0513, 0.827, 0.365], ["Hf", 0.1756, 0.0926, 0.6809], ["O", 0.5974, 0.3915, 0.5554], ["Ti", 0.6774, 0.326, 0.2308], ["O", 0.7636, 0.7611, 0.6898]]}, "run_times": ["r²SCAN and HSE06 on the channel's crystal in our DFT code (8 atoms): 52 s on 16 vCPUs (AMD EPYC).", "melt, quench and vibrations of the glass with PET-MAD, 6 runs (102 atoms): 2,140 to 2,190 s each on 4 vCPUs (AMD EPYC).", "r²SCAN relaxation of the glass in our DFT code, 6 runs (102 atoms): 198 to 529 s each on 16 vCPUs (AMD EPYC, Intel Xeon).", "levels of the glass in our DFT code, once with HSE06 and twice with dielectric-dependent PBE0, 6 runs (102 atoms): 435 to 1,007 s each on 16 vCPUs (AMD EPYC, Intel Xeon).", "melt and quench of the insulator on the channel with PET-MAD, 10 runs (250 atoms): 838 to 1,617 s each on 16 vCPUs (AMD EPYC, Intel Xeon).", "r²SCAN relaxation of the stack in our DFT code, 10 runs (250 atoms): 435 to 1,362 s each on 16 vCPUs (AMD EPYC, Intel Xeon)."]}